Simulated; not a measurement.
{"formula": "Ru2FeGa", "space_group": "P4/mmm", "property": "magnetocrystalline anisotropy and orbital moments", "method": {"name": "r²SCAN with spin–orbit coupling, in the projected form, by second variation, summed by tetrahedra", "program": "dft", "known_error": "On 20 ferromagnetic metals in our tests, given their measured structures and orders, it had the measured easy direction for 16 and the anisotropy constant within a factor of two for 10, but another order can reverse its sign. r²SCAN has no unique form for spins that can tilt. On 60 random magnets with small cells, in the DFT code but with smearing, older PAW data and coarser k-meshes, the spin–orbit part in its multicollinear form, which we trust less, differed from the projected form's by a median of 21%, and had the other sign for 6. In the projected form, second variation came within 10% of self-consistent runs for 56 of the 58 of those that had both."}, "notes": ["The anisotropy is for 0 K, and includes the dipolar energy. We haven't tested the orbital moments against measurements.", "The remaining notes are on the crystal's structure and ground state.", "r²SCAN puts the magnetic metals Cr, Fe and Co too low in energy beside many of their compounds, so one that has been made can seem unstable, most of all where that element is among its competing phases.", "r²SCAN can give a metal moments that are too large, or that the real one lacks, and can choose the wrong order."], "structure": {"cell": {"a": 4.2, "c": 2.984}, "sites": [["Ru", "2e", 0, 0.5, 0.5], ["Fe", "1a", 0, 0, 0], ["Ga", "1c", 0.5, 0.5, 0]], "relaxed_in": "r²SCAN", "starting_structure": "a calculated one from the Alexandria database"}, "values": {"anisotropy_constant_MJ_per_m3": 2.22, "anisotropy_energy_meV_per_magnetic_atom": 0.73, "easy_axis": "c", "direction_is_clear_of_the_k_point_error": true, "orbital_moments_μB": {"spins along c": {"Ru": -0.018, "Fe": 0.064}, "spins along a": {"Ru": -0.004, "Fe": 0.056}}}, "ground_state": {"method": "r²SCAN", "program": "dft", "energy_above_hull_meV_per_atom": 32, "magnetic_order": "antiferromagnetic"}, "notes_on_the_results": {"notes": ["In the calculated order, spins are opposed in half of the Fe–Fe pairs at 2.98 Å and in none at 4.20 Å. The real crystal's pattern can be another.", "Spin–orbit coupling is added to the collinear state by second variation. In r²SCAN the spin moments within atomic spheres are Ru ±0.24 and 0.00; Fe ±3.01 μB.", "The easy axis is c. Spins at right angles to it, along a, cost 0.73 meV per magnetic atom more, so K = 2.22 MJ/m³, to within about 0.10 from the k-points and how they are summed.", "In meV per magnetic atom, the energy along a less that along c is made of +0.73 from spin–orbit coupling in second variation with smearing, +0.05 from removing the smearing and −0.05 from the dipolar fields between the atoms (without a sample's shape). Half the change in each element's spin–orbit energy is Ru +0.70, Fe −0.01, Ga +0.00. That splits what two elements cause together equally between them, and would add up to the first part if second order were exact.", "Orbital moments are means over a site's atoms, projected on orthogonalised (Löwdin) atomic orbitals, in second variation, and positive where parallel to the atom's spin.", "The dipolar part is summed over the spin density of the run without spin–orbit coupling. It leaves out each atom's field on itself, taking an atom to be all the points that lie nearest to it.", "In its projected form, r²SCAN sees the spin density only along the direction that is being tested, so a tilt of the spins away from that direction has no exchange field.", "The finest k-mesh has 1,600 points. The directions' energies are summed on it by tetrahedra, which have no smearing but converge more slowly with the k-mesh. The density, the spin and orbital moments and the elements' shares have a Gaussian smearing of 0.1 eV. The PAW data and the cutoff, of 561 eV, are the defaults of the DFT code.", "The remaining notes are on the crystal's structure and ground state.", "The crystal lies 32 meV per atom above another structure of this formula, one from the Materials Project in space group Fm-3m."]}, "run_times": {"this_property": ["r²SCAN single point (16 atoms, 200 k-points, spin-polarised): 30 s on 8 vCPUs (Intel Xeon).", "NumPy and SciPy, dipolar sum over the spin density: 7 s on 8 vCPUs (Intel Xeon).", "r²SCAN single point with force-theorem magnetic anisotropy, continued from the converged state (16 atoms, 200 k-points, 1,600-point k-mesh for the non-self-consistent bands, spin-polarised): 4.3 min on 8 vCPUs (Intel Xeon).", "Together these used 39 vCPU-minutes."]}}